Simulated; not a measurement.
{"formula": "CeMo6S8", "space_group": "R-3", "property": "relaxed structure and formation energy", "method": {"name": "r²SCAN", "program": "dft", "known_error": "On compounds other than oxides and halides in our tests, it missed measured formation enthalpies by 0.06 eV per atom and volumes by 1.6% on average."}, "notes": ["A learned potential took the relaxation's first steps, and DFT finished it. No distortion of lower symmetry was looked for, except any that an order of spins or orbitals brings, so the crystal may be unstable against one.", "The hull is built from a list of measured and predicted phases of these elements, in the same method. Most of those were relaxed by a learned potential and then loosely by DFT, which in a few left the potential's cell as it was.", "In our tests the cohesive energies of 22 transition metals missed by 0.4 eV per atom on average, and a compound carries its elements' errors in proportion.", "The states at the Fermi level are averaged over about 0.1 eV.", "A label such as S1 counts that element's sites, in the structure's order.", "The formation energy is relative to fcc Ce, bcc Mo and orthorhombic S₈.", "Our list of phases has no other structure of this formula, so none was compared.", "r²SCAN leaves the 4f electron of trivalent Ce at the Fermi level, which can make an insulator a metal. A partly filled 4f shell has several states in r²SCAN, and a calculation can end in one that is up to 0.1 eV per atom above the lowest.", "r²SCAN can give a metal moments that are too large, or that the real one lacks, and can choose the wrong order.", "The moment on Ce is the spin alone, without the orbital moment, which opposes the spin and is usually larger."], "caution": "Some of these results are doubtful; see the notes after them.", "values": {"formation_energy_eV_per_atom": -1.098, "energy_above_hull_meV_per_atom": 0, "cohesive_energy_eV_per_atom": 5.19, "band_gap_eV": 0.0, "states_at_fermi_level_per_eV_per_atom": 0.41, "unenhanced_sommerfeld_coefficient_mJ_per_K2_per_mol_of_atoms": 0.97, "density_g_per_cm3": 5.79, "volume_Å3_per_atom": 18.6, "magnetic_order": "antiferromagnetic", "kind_of_order_is_decided_in_this_method": false, "net_moment_μB_per_formula_unit": 0.0, "dimensions_of_bonding": 3, "is_polar": false, "nearest_neighbours_Å": {"Mo–S": 2.4, "Ce–S": 2.79}, "neighbours": {"Ce": "8 S (2 at 2.79 and 6 at 3.05 Å) [CeS₈ cube]", "Mo": "5 S at 2.40 to 2.60 Å and 5 Mo (2 at 2.65, 2 at 2.69 and 1 at 3.27 Å)", "S1": "3 Mo at 2.40 Å and 1 Ce at 2.79 Å", "S2": "4 Mo at 2.44 to 2.60 Å and 1 Ce at 3.05 Å"}, "lowest_mixture_of_other_formulas": [{"formula": "MoS2", "space_group": "P6_3/mmc", "share_of_atoms": 0.65, "formation_energy_eV_per_atom": -0.977, "structure_is_from": "the Materials Project"}, {"formula": "Mo", "share_of_atoms": 0.183}, {"formula": "Ce2S3", "space_group": "Pnma", "share_of_atoms": 0.167, "formation_energy_eV_per_atom": -2.422, "structure_is_from": "the Materials Project"}], "energy_above_that_mixture_meV_per_atom": -60}, "structure": {"cell": {"a": 9.174, "c": 11.482}, "sites": [["Ce", "3a", 0, 0, 0], ["Mo", "18f", 0.0159, 0.1742, 0.4038], ["S", "6c", 0, 0, 0.2428], ["S", "18f", 0.002, 0.3765, 0.2507]], "relaxed_in": "r²SCAN", "before_relaxation": {"source": "a calculated one from the Materials Project", "space_group": "R-3", "cell": {"a": 9.168, "c": 11.487}, "sites": [["Ce", "3a", 0, 0, 0], ["Mo", "18f", 0.0161, 0.1746, 0.4037], ["S", "6c", 0, 0, 0.2431], ["S", "18f", 0.0018, 0.3766, 0.2506]]}}, "notes_on_the_results": {"notes": ["Through its 8 S, Ce shares edges with 6 Mo, and corners with 18 Mo. Through its 5 S, Mo shares edges with 1 Ce and 5 Mo, and corners with 3 Ce and 4 Mo (Mo–S–Mo 123 to 134°).", "The relaxed crystal is itself among the listed phases, one from the Materials Project, and the Materials Project or the COD lists a sample in its space group.", "The magnetic order is undecided, since the lowest states are too close to rank with confidence.", "Its Fermi level lies about 0.2 eV below a gap of about 0.4 eV, with 2 holes between them for every 30 atoms."]}, "run_times": {"relaxation_and_ground_state": ["r²SCAN single point, 2 runs (15 atoms, spin-polarised): 1.8 min (81 k-points, light settings) and 2.5 min (32 k-points) on 4 vCPUs (AMD EPYC).", "r²SCAN single point, 9 runs: from 17 s (15 atoms, 196 k-points, light settings) to 8.0 min (30 atoms, 108 k-points, spin-polarised, light settings) on 16 vCPUs (AMD EPYC), summing to 30 min.", "r²SCAN single point, 3 runs (30 atoms, spin-polarised): from 9.9 min (108 k-points, light settings) to 2.3 h (160 k-points) on 32 vCPUs, summing to 2.6 h.", "r²SCAN relaxation, 3 runs (spin-polarised): from 1.7 min (15 atoms, 128 k-points, 5 steps) to 11 min (15 atoms, 320 k-points, 4 steps) on 16 vCPUs (AMD EPYC), summing to 22 min.", "r²SCAN relaxation (15 atoms, 128 k-points, spin-polarised, 9 steps): 17 min on 32 vCPUs (AMD EPYC).", "r²SCAN relaxation, with its SCF unconverged (15 atoms, 128 k-points, spin-polarised): 3.4 min on 16 vCPUs (AMD EPYC).", "r²SCAN single point with band energies (30 atoms, 160 k-points, bands at 218 k-points, spin-polarised): 11 min on 32 vCPUs (AMD EPYC).", "Together these used 114 vCPU-hours."]}}